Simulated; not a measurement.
{"formula": "Zr3Co8Al", "space_group": "P3m1", "property": "altermagnetism and spin splitting", "method": {"name": "r²SCAN", "program": "dft", "known_error": "Its classing of a given order agreed with a second analysis for all 137 antiferromagnets in our tests, so it is as sure as the calculated order and structure."}, "notes": ["The remaining notes are on the crystal's structure and ground state.", "r²SCAN puts the magnetic metals Cr, Fe and Co too low in energy beside many of their compounds, so one that has been made can seem unstable, most of all where that element is among its competing phases.", "r²SCAN can give a metal moments that are too large, or that the real one lacks, and can choose the wrong order."], "caution": "The crystal's structure or ground state is in some doubt; see the notes after the results.", "structure": {"cell": {"a": 4.809, "c": 8.113}, "sites": [["Zr", "1a", 0, 0, 0], ["Zr", "1a", 0, 0, 0.3802], ["Zr", "1b", "1/3", "2/3", 0.5253], ["Co", "1c", "2/3", "1/3", 0.4404], ["Co", "1c", "2/3", "1/3", 0.9409], ["Co", "3d", 0.4981, 0.5019, 0.1896], ["Co", "3d", 0.8352, 0.1648, 0.6981], ["Al", "1b", "1/3", "2/3", 0.8861]], "relaxed_in": "r²SCAN", "starting_structure": "a guess, made by putting other elements into another crystal's structure, and relaxing or resizing it with learned potentials"}, "values": {"is_altermagnet": false, "largest_spin_moment_within_a_sphere_μB": 1.71}, "ground_state": {"method": "r²SCAN", "program": "dft", "energy_above_hull_meV_per_atom": 76, "magnetic_order": "antiferromagnetic", "kind_of_order_is_decided_in_this_method": false}, "notes_on_the_results": {"notes": ["In the calculated order, spins are parallel out to 2.43 Å, and opposed in all of the Co1–Co3 pairs at 2.47 Å and in none of the Co1–Co4 pairs at 2.52 Å. An element's sites are numbered as they come in the structure. The real crystal's pattern can be another.", "It isn't an altermagnet, since a translation takes one spin's atoms to the other's, which makes the two spins' bands the same at every k-point. None of the orders that were searched is one.", "The remaining notes are on the crystal's structure and ground state.", "Another structure of this formula, one from the Materials Project in space group R3m, lies 11 meV per atom below the crystal.", "The magnetic order is undecided, since the lowest states are too close to rank with confidence."]}}